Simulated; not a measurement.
{"material": "amorphous In₅₉Hf₃₀Sn₁₁ oxide", "family": "amorphous oxide semiconductors", "design": {"base": "In", "second": "Sn", "second_percent": 11, "third": "Hf", "third_percent": 30, "fourth": null, "fourth_percent": 0}, "nominal_atomic_percent": {"Hf": 11.09, "In": 21.81, "O": 63.03, "Sn": 4.07}, "method": "The learned potential PET-MAD-S 1.6 cooled 6 melts of about 100 atoms (starting temperature 3900 to 4500 K) at 92 to 260 K/ps, with its pressure corrected to DFT's, to 45% of their starting temperature, and then to 300 K in a few ps. r²SCAN+rVV10 then relaxed each glass's atoms and volume at 0 K. Springs kept the hot anions from pairing. So fast a quench leaves more disorder than a real glass has, and the composition may really crystallise or unmix. VASP then calculated the cells in r²SCAN+rVV10 at one k-point, without spin. A cell counts as relaxed if no force is over 0.15 eV/Å. A learned potential proposes how the ions follow a strain or a field, and directions in which it slides are pinned. That can leave one cell's modulus a fifth too high. The moduli are Voigt's averages, an upper bound. Neighbours are counted within 1.32 times the cation's usual distance to its three nearest anions, and their means are over the cations. The mean bond length averages each kind of bond's median. The formation energy is from the elements' crystals and molecules, whose runs had their own cutoff and k-meshes, with no correction. The electrons' responses are plain r²SCAN's. ε∞ is from our DFT code, by perturbation theory on a 3×3×3 mesh, with the cells as VASP had relaxed them. The ions' part of κ is VASP's, with Born charges from a finite field at one k-point. The spectrum is VASP's, of independent electrons on a 3×3×3 mesh, with the empty bands raised by HSE06's shift. Tauc's line is fitted where α is 30,000 to 200,000 per cm, and no gap is given where it ends well below the cells' lowest transitions. The index is at 633 nm, from our DFT code's ε∞, with that spectrum's dispersion.", "check_against_measurements": {"summary": "Against measurements on dense films and bulk glasses of oxides and oxynitrides, this method's mean error, and its root-mean-square error in a change, were: density 1% low and 5% (45 cases); Young's modulus 18% low and 21% (29 cases); index 1% high and 3% (34 cases); dielectric constant κ 3% low and 37% (76 cases); Tauc gap 13% low and 23% (31 cases, and 1 with no value). Over amorphous materials of all sorts, they were 1% high and 2% for 50 bond lengths, and 1% high and 13% for 53 coordination numbers. No formation energy or thermal conductivity was compared. Those cases had ε∞ from VASP's finite field at one k-point, so the index and κ with our DFT code's ε∞ haven't been compared with measurements.", "properties": {"density": {"bar": "met", "least_change_taken_as_resolved": "12%"}, "Young's modulus": {"bar": "missed, with an error in a change of 21% (23% among films), against a bar of 11% and 64% for predicting no change", "least_change_taken_as_resolved": "26%"}, "refractive index": {"bar": "missed, with an error in a change of 4.1% among films, against a bar of 3.5% and 19% for predicting no change", "least_change_taken_as_resolved": "7%"}, "dielectric constant κ": {"bar": "missed, with an error in a change of 37% (45% among films), against a bar of 15% and 90% for predicting no change", "least_change_taken_as_resolved": "57%"}, "mean bond length": {"bar": "missed, with an error in a change of 2.7% among films, against a bar of 2% and 22% for predicting no change", "least_change_taken_as_resolved": "4%"}, "mean coordination number": {"bar": "missed, with an error in a change of 13% (15% among films), against a bar of 10% and 69% for predicting no change", "least_change_taken_as_resolved": "17%"}}}, "density_g_per_cm3": {"mean": 7.62, "standard_error": 0.05, "cells": 6}, "youngs_modulus_gpa": {"mean": 115.73, "standard_error": 5.24, "cells": 6}, "refractive_index": {"mean": 2.119, "standard_error": 0.01, "cells": 4}, "static_dielectric_constant": {"mean": 17.437, "standard_error": 0.715, "cells": 4}, "mean_coordination": {"mean": 5.906, "standard_error": 0.038, "cells": 6}, "mean_bond_length_angstrom": {"mean": 2.131, "standard_error": 0.003, "cells": 6}, "formation_energy_ev_per_atom": {"mean": -2.409, "standard_error": 0.014, "cells": 6}, "reuss_lower_bound_on_youngs_modulus_gpa": 106.743, "neighbours": {"Hf": {"O": {"number": 6.299, "median_distance_angstrom": 2.101}}, "In": {"O": {"number": 5.727, "median_distance_angstrom": 2.164}}, "O": {"Hf": {"number": 1.111, "median_distance_angstrom": 2.101}, "In": {"number": 1.989, "median_distance_angstrom": 2.164}, "Sn": {"number": 0.366, "median_distance_angstrom": 2.048}}, "Sn": {"O": {"number": 5.792, "median_distance_angstrom": 2.048}}}, "notes_on_the_results": {"remarks": ["1 of the 6 melts showed Bragg peaks at first, and ended amorphous only when cooled again, faster.", "HSE06's highest filled and lowest empty levels at Γ, which may be a defect's, lie 2.66, 3.16, 3.05, 3.21 eV apart in the cells. It puts the six levels on each side of the gap 1.09 eV further apart, on average, than r²SCAN does.", "No Tauc gap is given, since the fitted line ends below the cells' lowest transitions.", "The cells' own indices are 2.139, 2.107, 2.133, 2.096, and those cells' mean density is 7.606 g/cm³."]}, "run_times": ["r²SCAN response to a field in our DFT code, 4 runs (100 atoms): 32 to 42 s each on one H100."]}